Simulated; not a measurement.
{"material": "amorphous Ta₂O₅", "defect": "Ga in place of Ta", "method": "These results are calculated by density functional theory, in the hybrid HSE06 unless a key names another functional. The film is modelled by 6 periodic cells, with no surface, which were chosen from 8 for a low energy and a wide gap. First the learned potential PET-MAD-S 1.6 quenched them from the melt at about 70 K/ps, with springs to keep hot anions from pairing. r²SCAN then aged each by keeping whichever of over 100 local disturbances lowered it, and r²SCAN+rVV10 relaxed it to zero stress. Plain r²SCAN then relaxed its atoms once more. Each site is a random Ta atom of a cell. The film only relaxes about the defect, and isn't melted or annealed with it, so an impurity that was there during growth may be bonded otherwise. Our plane-wave PAW DFT code relaxed each charge at fixed volume and spin, first in r²SCAN (500 eV) from distorted starts and from the neighbouring charges' structures, and then in HSE06 (450 eV) from the best of those, at Γ. Spin–orbit coupling and zero-point motion are left out. Charged cells have Kumagai and Oba's correction, and vertical levels that of Gake et al., both in our own code, with the film's dielectric constants from perturbation theory in r²SCAN, at Γ in one to three of its cells. A carrier that is trapped away from the defect gets a point charge of its own, even in a neutral cell. With a distant carrier the correction is rough, and can be off by more than the error stated below.", "known_error": "In our tests, mostly on vacancies, H and main-group guests in oxides and nitrides, a site's thermodynamic level in HSE06 moved by 0.05 eV in VASP at the same structures (root mean square), by 0.2 in a cell four times as large, and by 0.2 with 60% more starts, which moved a mean of six sites by 0.1. Most hardly moved, and a few by 1 eV or more. Those starts moved HSE06's vertical levels by 0.4 eV, and formation energies in both HSE06 and r²SCAN by 0.2, apart from two sites in Si₃N₄. Where we compared them, HSE06's gaps of such cells lay from about 1.5 eV under measured ones (SiO₂ and AlN) to about 1 over (Nb₂O₅), so whether a level near an edge is in a real film's gap isn't settled.", "check_against_measurements": "In HSE06, eleven vertical levels in amorphous oxides were 0.9 eV from measured absorption, photoemission and detrapping energies (root mean square), which misses our bar of 0.6, though an absorption also has the attraction that these leave out. The error in a change was 1.2 eV, against 2.1 for predicting none. HSE06's thermodynamic levels in two silicate glasses failed against redox potentials in melts: under 80% of pairs were in order, and changes were worse than predicting none. A melt compensates each charge and these cells don't, and the errors follow the defect's charge, by about 1 eV for each unit.", "definitions": "A level is the Fermi level at which two relaxed charges are equal in energy, whatever barrier lies between them. A vertical level keeps the atoms of its first charge, and has no attraction between electron and hole. Each method's edges are its own highest filled and lowest empty levels of the same cell with nothing added. They can be tail states, and they and the film's own traps can lie on the miscoordinated atoms that a fast quench leaves. U is the level at which a charge gains an electron less that at which it loses one. It is given only at sites where every carrier is on or beside the defect, and the spin on the Ga changes in both steps with no bond between anions made or broken, so its mean needn't be the difference of the mean levels. A carrier counts as spread if under about half of it lies in a sphere of 15 atoms' volume. So small a cell can't hold a shallow, hydrogen-like state. A state with no unpaired electron is spin-restricted. Each method has its own state of each charge, which is the lowest that it found, except that one with a spread carrier has to be 0.7 eV lower to count, and one with a carrier trapped elsewhere 0.5 eV. Charges that weren't tried can be lower, as the film itself can trap further carriers. A bond is any contact within 0.45 Å of the covalent radii's sum that no third atom bridges at over 80°. But two cations, or two anions, that have two N or O neighbours in common count as bonded only if they share a filled orbital near the gap. Formation energies have the Fermi level at the method's own valence edge, and exchange atoms with α-Ga and bcc Ta. They leave out what the glass itself gained, where undoing the defect shows a gain. If the Ga held all the change, its formal valence would be the charge plus 5. An atom's spin or share is that in its Voronoi cell. Where a state lists contacts between the film's cations, two that have an N or O neighbour in common appear only if they share a filled orbital near the gap. A real bond can be missing from that list.", "charges_tried": ["0", "−1", "−2", "−3", "−4"], "site": "1 of 6", "place_angstrom": [8.16, 3.8, 9.28], "bonds_of_the_Ta_that_was_there_in_r2scan": "O at 1.84, O at 1.85, O at 1.93, O at 2.00, O at 2.21, O at 2.44 Å", "the_host_cells_atoms_by_number_of_bonds_in_r2scan": {"O": {"2": 53, "3": 22}, "Ta": {"5": 9, "6": 20, "7": 1}}, "structure_before_relaxing_made_from_the_r2scan_host": {"lattice_angstrom": [[11.413, -0.349, -0.217], [-0.349, 11.32, 0.13], [-0.217, 0.13, 11.125]], "positions_angstrom": {"O1": [8.39, 8.03, 9.64], "O2": [5.21, 3.06, 1.51], "O3": [7.69, 10.3, 8.72], "O4": [4.25, 1.83, 8.13], "O5": [6.27, 1.08, 4.28], "O6": [5.85, 6.81, 9.1], "O7": [4.13, 5.44, 6.31], "O8": [10.69, 1.02, 4.06], "O9": [8.63, 0.53, 6.04], "O10": [5.92, 9.08, 10.5], "O11": [3.2, 9.25, 10.87], "O12": [-0.06, 3.34, 7.17], "O13": [9.57, 10.36, 0.02], "O14": [6.86, 10.73, 1.04], "O15": [0.57, 10.47, 2.25], "O16": [1.5, 1.7, 1.94], "O17": [8.65, 8.27, 1.44], "O18": [6.28, 3.87, 9.94], "O19": [6.14, 5.51, 0.68], "O20": [3.11, 7.39, 8.04], "O21": [9.28, 5.94, 2.8], "O22": [1.87, -0.03, 10.65], "O23": [9.98, 3.54, 9.46], "O24": [7.25, 4.32, 3.04], "O25": [9.88, 3.52, 2.8], "O26": [8.43, 2.85, 4.96], "O27": [3.79, 1.83, 3.54], "O28": [4.26, 0.06, 5.82], "O29": [0.79, 9.4, 8.11], "O30": [2.76, 4.32, 2.14], "O31": [4.85, 0.27, 10.2], "O32": [7.99, 2.65, 7.74], "O33": [5.07, 8.6, 1.82], "O34": [8.62, 4.3, 0.26], "O35": [10.56, 4.83, 5.13], "O36": [10.38, 7.06, 7.51], "O37": [-0.1, 9.56, 10.89], "O38": [4.64, -0.11, 1.82], "O39": [7.36, 7.9, 7.12], "O40": [9.51, 7.58, 5.26], "O41": [2.03, 5.76, 4.74], "O42": [10.84, 8.05, 3.03], "O43": [1.51, 5.67, 7.2], "O44": [3.31, 2.27, -0.01], "O45": [3.38, 6.04, 10.67], "O46": [-0.06, 10.22, 5.11], "O47": [5.37, 9.81, 4.08], "O48": [7.79, 2.05, 1.37], "O49": [1.08, 4.5, 9.56], "O50": [0.58, 5.94, 2.25], "O51": [5.66, 3.14, 6.14], "O52": [4.26, 6.37, 3.05], "O53": [8.23, 5.36, 8.29], "O54": [10.3, 0.76, 1.53], "O55": [6.51, 0.71, 7.27], "O56": [1.75, 1.97, 8.68], "O57": [1.31, 8.18, 5.63], "O58": [0.87, 3.44, 4.14], "O59": [4.16, 7.89, 5.22], "O60": [0.0, 1.75, 10.65], "O61": [-0.08, 3.71, 1.16], "O62": [7.08, 7.5, 3.71], "O63": [2.76, 10.75, 8.67], "O64": [1.24, 7.51, 9.92], "O65": [10.34, 6.47, 0.13], "O66": [8.16, 1.45, 9.95], "O67": [2.15, 7.98, 2.87], "O68": [8.76, 9.84, 3.85], "O69": [7.89, 5.47, 5.55], "O70": [9.85, 9.88, 6.76], "O71": [5.2, 9.53, 7.87], "O72": [10.32, 0.97, 8.2], "O73": [2.59, 10.44, 4.03], "O74": [3.85, 4.58, 8.75], "O75": [2.52, 3.27, 6.22], "Ta76": [1.1, 9.34, 3.69], "Ta77": [3.37, 2.61, 1.91], "Ta78": [4.61, 0.02, 3.74], "Ta79": [1.64, 9.44, 9.86], "Ta80": [-0.04, 2.52, 2.77], "Ta81": [3.16, 1.22, 9.7], "Ta82": [8.88, 4.51, 4.22], "Ta83": [5.29, 7.96, 3.55], "Ta84": [5.01, 10.03, 0.52], "Ta85": [5.13, 5.49, 10.12], "Ta86": [-0.27, 8.85, 6.7], "Ta87": [9.63, 10.88, 5.09], "Ta88": [9.72, 8.22, -0.1], "Ta89": [4.08, 3.7, 7.03], "Ta90": [6.92, 3.82, 1.33], "Ta91": [2.92, 6.97, 6.23], "Ta92": [0.11, 2.85, 9.08], "Ta93": [0.8, 4.33, 5.88], "Ta94": [10.36, 4.92, 1.32], "Ta95": [4.39, 11.24, 7.65], "Ta96": [2.38, 6.06, 2.94], "Ta97": [8.63, 6.63, 6.84], "Ta98": [8.56, 0.57, 0.56], "Ta99": [8.53, 0.69, 8.09], "Ta100": [6.61, 8.67, 8.83], "Ta101": [0.32, 0.05, 0.55], "Ta102": [9.0, 7.9, 3.32], "Ta103": [2.12, 6.02, 9.21], "Ta104": [7.01, 1.89, 5.72], "Ga105": [8.16, 3.8, 9.28]}}, "gap_in_hse06_ev": 4.85, "gap_in_r2scan_ev": 3.75, "levels": [{"charges": "0/−1", "above_valence_edge_in_hse06_ev": 2.28, "below_conduction_edge_in_hse06_ev": 2.57, "above_valence_edge_in_r2scan_ev": 1.36, "notes_on_hse06": ["Here a carrier lies mainly on the film's atoms beyond the defect's first neighbours at charge 0, in a trap that the film has anyway or that the defect made."]}, {"charges": "−1/−2", "above_valence_edge_in_hse06_ev": 0.96, "below_conduction_edge_in_hse06_ev": 3.9, "above_valence_edge_in_r2scan_ev": 0.26, "notes_on_hse06": ["Here the spin changes on the atoms beside the Ga, and hardly on the Ga itself."]}, {"charges": "−2/−3", "above_valence_edge_in_hse06_ev": 4.75, "below_conduction_edge_in_hse06_ev": 0.1, "above_valence_edge_in_r2scan_ev": 3.93, "notes_on_hse06": ["Here a carrier lies mainly on the film's atoms beyond the defect's first neighbours at charge −3, in a trap that the film has anyway or that the defect made."]}, {"charges": "−3/−4", "above_valence_edge_in_hse06_ev": 4.64, "below_conduction_edge_in_hse06_ev": 0.21, "above_valence_edge_in_r2scan_ev": 4.46, "notes_on_hse06": ["Here a carrier lies mainly on the film's atoms beyond the defect's first neighbours at charge −3 and −4, in a trap that the film has anyway or that the defect made."]}, {"charges": "0/−2", "above_valence_edge_in_hse06_ev": 1.62, "below_conduction_edge_in_hse06_ev": 3.24, "above_valence_edge_in_r2scan_ev": 0.81, "notes_on_hse06": ["Here a carrier lies mainly on the film's atoms beyond the defect's first neighbours at charge 0, in a trap that the film has anyway or that the defect made."]}, {"charges": "−2/−4", "above_valence_edge_in_hse06_ev": 4.7, "below_conduction_edge_in_hse06_ev": 0.16, "above_valence_edge_in_r2scan_ev": 4.2, "notes_on_hse06": ["Here a carrier lies mainly on the film's atoms beyond the defect's first neighbours at charge −4, in a trap that the film has anyway or that the defect made."]}], "vertical_levels": [{"from_charge": "−1", "to_charge": "−2", "above_valence_edge_in_hse06_ev": 3.14, "below_conduction_edge_in_hse06_ev": 1.72}], "states_in_hse06": [{"charge": "0", "unpaired_electrons": 0, "carriers": "some trapped elsewhere in the film", "lowest_of_the_charges_tried_at_fermi_levels": "below 1.62 eV", "formation_energy_in_r2scan_ev": 6.7, "bonds_of_the_added_Ga": "O at 1.82, O at 1.82, O at 1.87, O at 1.88 Å", "new_bonds_between_anions": ["O50–O61 at 1.45 Å"], "trapped_pairs": [{"what": "two holes, in a new bond", "mainly_on": [{"atom": "O50", "from_the_added_atom_angstrom": 5.8, "bonds": "O at 1.45, Ta at 2.08, Ta at 2.10 Å"}, {"atom": "O61", "from_the_added_atom_angstrom": 4.8, "bonds": "O at 1.45, Ta at 2.07, Ta at 2.39 Å"}]}], "other_minima": [{"uncorrected_energy_over_this_in_hse06_ev": 0.55, "unpaired_electrons": 0, "carriers": "on or beside the defect"}, {"uncorrected_energy_over_this_in_hse06_ev": 0.89, "unpaired_electrons": 0}], "unpaired_electrons_tried_in_either_method": [0, 2], "starts": {"HSE06": 5, "r²SCAN": 28}, "largest_force_ev_per_angstrom": 0.023, "relaxed_positions_of_atoms_that_moved_over_0.15_angstrom": {"O2": [5.32, 2.85, 1.7], "O3": [7.73, 10.19, 8.48], "O8": [10.86, 1.0, 4.14], "O13": [9.6, 10.39, 0.18], "O14": [6.81, 10.81, 1.2], "O18": [6.44, 3.92, 9.97], "O19": [5.88, 5.38, 0.7], "O23": [9.71, 3.44, 9.51], "O27": [3.64, 1.66, 3.65], "O28": [4.11, -0.11, 5.8], "O30": [2.97, 4.15, 2.24], "O32": [7.91, 2.47, 7.62], "O34": [8.61, 4.63, 0.49], "O42": [10.78, 8.14, 2.8], "O48": [7.9, 2.18, 1.16], "O49": [0.91, 4.65, 9.56], "O50": [0.77, 5.44, 1.97], "O53": [8.21, 5.35, 8.06], "O55": [6.45, 0.57, 7.15], "O56": [1.68, 2.15, 8.8], "O60": [-0.06, 1.88, 10.75], "O61": [0.38, 4.22, 1.3], "O65": [10.51, 6.65, 0.27], "O66": [8.07, 1.05, 9.91], "O67": [1.88, 7.66, 2.76], "O69": [7.95, 5.55, 5.36], "O73": [2.74, 10.06, 3.88], "O74": [3.94, 4.45, 8.72], "Ta77": [3.49, 2.41, 1.94], "Ta88": [9.69, 8.35, -0.01], "Ta92": [-0.11, 3.0, 9.19], "Ta94": [10.16, 5.12, 1.29], "Ta96": [2.57, 5.9, 2.95], "Ga105": [8.01, 3.78, 8.96]}}, {"charge": "−1", "unpaired_electrons": 1, "carriers": "on or beside the defect", "formation_energy_in_r2scan_ev": 8.06, "correction_included_in_hse06_ev": 0.18, "bonds_of_the_added_Ga": "O at 1.79, O at 1.81, O at 1.88, O at 1.91 Å", "atoms_with_most_spin": [{"atom": "O32", "spin": 0.85, "from_the_added_atom_angstrom": 2.8, "bonds": "Ta at 2.07, Ta at 2.20 Å"}, {"atom": "O55", "spin": 0.13, "from_the_added_atom_angstrom": 4.6, "bonds": "Ta at 1.98, Ta at 2.04, Ta at 2.16 Å"}], "other_minima": [{"uncorrected_energy_over_this_in_hse06_ev": -0.23, "unpaired_electrons": 1, "carriers": "some trapped elsewhere in the film"}, {"uncorrected_energy_over_this_in_hse06_ev": 0.47, "unpaired_electrons": 1}], "unpaired_electrons_tried_in_either_method": [1], "starts": {"HSE06": 4, "r²SCAN": 11}, "largest_force_ev_per_angstrom": 0.056, "relaxed_positions_of_atoms_that_moved_over_0.15_angstrom": {"O3": [7.8, 10.12, 8.49], "O9": [8.56, 0.44, 5.94], "O10": [5.99, 9.22, 10.49], "O14": [6.81, 10.81, 1.18], "O18": [6.39, 3.95, 10.07], "O19": [5.95, 5.48, 0.75], "O23": [9.71, 3.37, 9.4], "O32": [7.89, 2.47, 7.58], "O34": [8.64, 4.6, 0.41], "O48": [7.87, 2.17, 1.13], "O49": [0.91, 4.6, 9.56], "O56": [1.69, 2.11, 8.79], "O66": [8.11, 1.01, 9.88], "Ta92": [-0.1, 2.94, 9.13], "Ga105": [8.2, 4.29, 9.69]}}, {"charge": "−2", "unpaired_electrons": 0, "lowest_of_the_charges_tried_at_fermi_levels": "above 1.62 eV and below 4.70 eV", "formation_energy_in_r2scan_ev": 8.32, "correction_included_in_hse06_ev": 0.45, "bonds_of_the_added_Ga": "O at 1.81, O at 1.81, O at 1.86, O at 1.86 Å", "other_minima": [{"uncorrected_energy_over_this_in_hse06_ev": 0.34, "unpaired_electrons": 0}], "unpaired_electrons_tried_in_either_method": [0], "starts": {"HSE06": 2, "r²SCAN": 11}, "largest_force_ev_per_angstrom": 0.035, "relaxed_positions_of_atoms_that_moved_over_0.15_angstrom": {"O3": [7.75, 10.18, 8.53], "O18": [6.44, 3.93, 9.92], "O23": [9.72, 3.43, 9.46], "O32": [7.93, 2.47, 7.62], "O34": [8.64, 4.6, 0.59], "O48": [7.86, 2.13, 1.2], "O49": [0.95, 4.6, 9.6], "O53": [8.21, 5.36, 8.07], "O56": [1.68, 2.1, 8.78], "O65": [10.48, 6.53, 0.19], "O66": [8.1, 1.07, 9.9], "O69": [7.9, 5.61, 5.39], "Ta92": [-0.1, 2.98, 9.19], "Ga105": [8.02, 3.79, 8.94]}}, {"charge": "−3", "unpaired_electrons": 1, "carriers": "some trapped elsewhere in the film", "formation_energy_in_r2scan_ev": 12.25, "correction_included_in_hse06_ev": 0.8, "bonds_of_the_added_Ga": "O at 1.81, O at 1.82, O at 1.84, O at 1.87 Å", "atoms_with_most_spin": [{"atom": "Ta99", "spin": 0.32, "from_the_added_atom_angstrom": 3.4, "bonds": "O at 1.83, O at 1.91, O at 2.00, O at 2.02, O at 2.12, O at 2.18 Å"}, {"atom": "Ta104", "spin": 0.26, "from_the_added_atom_angstrom": 3.8, "bonds": "O at 1.88, O at 1.90, O at 1.94, O at 2.03, O at 2.10, O at 2.14 Å"}], "other_minima": [{"uncorrected_energy_over_this_in_hse06_ev": 0.82, "unpaired_electrons": 1, "carriers": "on or beside the defect"}], "unpaired_electrons_tried_in_either_method": [1], "starts": {"HSE06": 3, "r²SCAN": 13}, "largest_force_ev_per_angstrom": 0.026, "relaxed_positions_of_atoms_that_moved_over_0.15_angstrom": {"O3": [7.69, 10.2, 8.51], "O9": [8.55, 0.34, 5.87], "O13": [9.57, 10.29, 0.17], "O18": [6.42, 3.94, 10.02], "O19": [5.97, 5.47, 0.74], "O23": [9.71, 3.49, 9.48], "O32": [7.81, 2.58, 7.7], "O34": [8.62, 4.61, 0.6], "O48": [7.84, 2.13, 1.19], "O49": [0.93, 4.6, 9.57], "O53": [8.19, 5.42, 8.14], "O55": [6.41, 0.59, 7.27], "O56": [1.64, 2.11, 8.79], "O60": [-0.16, 1.7, 10.59], "O65": [10.48, 6.52, 0.18], "O66": [8.12, 1.05, 9.89], "O69": [7.92, 5.57, 5.43], "O72": [10.26, 1.11, 8.04], "Ta81": [3.03, 1.28, 9.65], "Ta92": [-0.16, 2.97, 9.14], "Ga105": [7.99, 3.84, 9.03]}}, {"charge": "−4", "unpaired_electrons": 0, "carriers": "some trapped elsewhere in the film", "lowest_of_the_charges_tried_at_fermi_levels": "above 4.70 eV", "formation_energy_in_r2scan_ev": 16.71, "correction_included_in_hse06_ev": 1.29, "bonds_of_the_added_Ga": "O at 1.82, O at 1.82, O at 1.82, O at 1.87 Å", "shortest_new_or_shortened_unbridged_contacts_between_the_films_cations": ["Ta99–Ta104 at 2.62 Å"], "trapped_pairs": [{"what": "a pair of electrons", "mainly_on": [{"atom": "Ta99", "share": 0.28, "from_the_added_atom_angstrom": 3.4, "bonds": "O at 1.86, O at 1.95, O at 2.03, O at 2.04, O at 2.14, O at 2.16, Ta at 2.62 Å"}, {"atom": "Ta104", "share": 0.28, "from_the_added_atom_angstrom": 3.8, "bonds": "O at 1.89, O at 1.98, O at 1.99, O at 2.06, O at 2.07, O at 2.14, Ta at 2.62 Å"}]}], "other_minima": [{"uncorrected_energy_over_this_in_hse06_ev": 0.34, "unpaired_electrons": 2}, {"uncorrected_energy_over_this_in_hse06_ev": 0.57, "unpaired_electrons": 0, "carriers": "on or beside the defect"}], "unpaired_electrons_tried_in_either_method": [0, 2], "starts": {"HSE06": 3, "r²SCAN": 21}, "largest_force_ev_per_angstrom": 0.017, "relaxed_positions_of_atoms_that_moved_over_0.15_angstrom": {"O3": [7.64, 10.2, 8.46], "O5": [6.17, 1.09, 4.42], "O9": [8.5, 0.25, 5.81], "O12": [-0.05, 3.51, 7.21], "O13": [9.56, 10.28, 0.19], "O18": [6.4, 3.96, 10.09], "O19": [5.96, 5.48, 0.79], "O23": [9.71, 3.52, 9.51], "O26": [8.59, 2.83, 5.08], "O27": [3.64, 1.77, 3.55], "O28": [4.13, -0.05, 5.82], "O32": [7.75, 2.64, 7.77], "O34": [8.61, 4.62, 0.62], "O48": [7.84, 2.14, 1.18], "O49": [0.93, 4.62, 9.56], "O55": [6.35, 0.61, 7.3], "O56": [1.62, 2.13, 8.82], "O60": [-0.21, 1.66, 10.55], "O65": [10.48, 6.51, 0.17], "O66": [8.12, 1.04, 9.88], "O68": [8.83, 9.83, 3.7], "O70": [9.98, 9.94, 6.73], "O71": [5.05, 9.46, 7.92], "O72": [10.23, 1.2, 7.95], "Ta81": [3.02, 1.29, 9.65], "Ta92": [-0.2, 2.96, 9.12], "Ta99": [8.43, 0.74, 7.89], "Ta104": [7.16, 1.92, 5.92], "Ga105": [7.98, 3.88, 9.09]}}]}